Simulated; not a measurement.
{"formula": "KCoZrS3", "space_group": "P2_1/m", "property": "Bader charges", "method": {"name": "r²SCAN, with Bader's analysis of the density", "program": "our DFT code", "known_error": "In our tests on over 100 crystals, our DFT code's and VASP's mean charges of an element differed by 0.01 e in the median, and by about 0.3 e at most, in perchlorates, where our DFT code's match a calculation with all the electrons."}, "notes": ["Sites are numbered by element in the order of the structure's list, and are given only where an element's atoms differ by 0.05 e or more.", "A Bader charge is not an oxidation state: in a salt it's usually smaller, and in an alloy it also counts how the atoms share the space.", "Our own script averages the atoms' charges, and gives any maximum of the density on a bond between two like atoms of a non-metal or metalloid to those atoms.", "The remaining notes are on the crystal's structure and ground state.", "r²SCAN's large moments can open a gap in a chalcogenide or pnictide of Fe, Co or Ni that is really a metal, as FeSe is, though a real gap may also be over twice as wide.", "r²SCAN can choose the wrong magnetic order, or give one to a crystal that really has none."], "values": {"mean_charges_e": {"K": 0.84, "Co": 0.56, "Zr": 2.11, "S": -1.17}, "charges_of_unlike_sites_e": {"S1": -1.18, "S2": -1.25, "S3": -1.08}, "mean_basin_volumes_Å3": {"K": 20.7, "Co": 12.4, "Zr": 12.5, "S": 28.6}}, "structure": {"cell": {"a": 8.527, "b": 3.707, "c": 9.134, "beta": 111.44}, "sites": [["K", "2e", 0.2213, 0.25, 0.2454], ["Co", "2e", 0.0808, 0.25, 0.6048], ["Zr", "2e", 0.6871, 0.25, 0.1642], ["S", "2e", 0.1166, 0.25, 0.864], ["S", "2e", 0.5338, 0.25, 0.8519], ["S", "2e", 0.7898, 0.25, 0.4613]], "relaxed_in": "r²SCAN", "starting_structure": "a calculated one from the Alexandria database"}, "ground_state": {"method": "r²SCAN", "program": "our DFT code", "energy_above_hull_meV_per_atom": 0, "magnetic_order": "antiferromagnetic"}, "notes_on_the_results": {"notes": ["The basins leave out 2% of the cell, where the density is under 0.001 electrons per bohr³.", "The remaining notes are on the crystal's structure and ground state.", "Against the structure on which the magnetic orders were first compared, the lowest one's relaxation shifts atoms by up to 0.09 Å."]}, "run_times": {"this_property": ["Our DFT code, r²SCAN single point with Bader charges (12 atoms, 144 k-points, spin-polarised): 25 s on 16 vCPUs (AMD EPYC)."]}}